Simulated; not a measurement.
{"formula": "ZnTeO4", "space_group": "Pnc2", "property": "infrared spectrum", "method": {"name": "r²SCAN, from the harmonic vibrations at Γ and the Born charges", "program": "dft", "known_error": "In our tests of r²SCAN on 200 measured infrared and Raman lines of 41 crystals, half of the frequencies were within 1.6% and nine in ten within 7%, soft ones worst, but no intensity was compared with a measurement."}, "notes": ["By symmetry, the optical modes are 8A2, seen in Raman spectra alone; and 7A1 + 9B1 + 9B2, seen in both Raman and infrared spectra.", "Only a few kinds of bond are examined in naming a mode's motion, so it may also stretch others.", "The lines are at their harmonic, transverse frequencies. Stability away from Γ wasn't calculated. Intensities are areas, averaged over directions and for a mole of the formula as it's written. A relative one has the largest as 100, and is null where symmetry forbids the line. Brackets give the direction of the field that is absorbed. Only the main shares of the kinetic energy are given.", "The values leave out spin–orbit coupling.", "The remaining notes are on the crystal's structure and ground state.", "The gap of an oxide of Zn, Cd, In or tetravalent Sn in r²SCAN is often half the real one."], "caution": "Some of these results are doubtful; see the notes after them.", "structure": {"cell": {"a": 5.148, "b": 4.609, "c": 5.583}, "sites": [["Zn", "2a", 0, 0, 0], ["Te", "2b", 0.5, 0, 0.324], ["O", "4c", 0.1933, 0.2094, 0.2903], ["O", "4c", 0.3411, 0.7439, 0.5619]], "relaxed_in": "r²SCAN", "starting_structure": "a calculated one from the Alexandria database"}, "values": {"infrared_active_lines": 25, "strongest_line_cm-1": 623, "its_intensity_km_per_mol": 694, "total_intensity_km_per_mol": 4291, "highest_polar_longitudinal_frequency_cm-1": 794, "lines": [{"frequency_cm-1": 135, "symmetry": "B1 (∥ a)", "relative_intensity": 0, "raman_active": true, "kinetic_energy": "Zn 84%"}, {"frequency_cm-1": 136, "symmetry": "A1 (∥ c)", "relative_intensity": 0, "raman_active": true, "kinetic_energy": "Zn 66%, Te 30%"}, {"frequency_cm-1": 142, "symmetry": "B2 (∥ b)", "relative_intensity": 3, "raman_active": true, "kinetic_energy": "Zn 67%, Te 28%"}, {"frequency_cm-1": 178, "symmetry": "A2", "relative_intensity": null, "raman_active": true, "kinetic_energy": "Zn 98%"}, {"frequency_cm-1": 182, "symmetry": "B2 (∥ b)", "relative_intensity": 1, "raman_active": true, "kinetic_energy": "Zn 84%"}, {"frequency_cm-1": 185, "symmetry": "B1 (∥ a)", "relative_intensity": 8, "raman_active": true, "kinetic_energy": "O 80%, Zn 16%"}, {"frequency_cm-1": 199, "symmetry": "B2 (∥ b)", "relative_intensity": 9, "raman_active": true, "kinetic_energy": "Te 68%, Zn 18%"}, {"frequency_cm-1": 218, "symmetry": "B1 (∥ a)", "relative_intensity": 7, "raman_active": true, "kinetic_energy": "O 77%, Te 18%"}, {"frequency_cm-1": 237, "symmetry": "B2 (∥ b)", "relative_intensity": 66, "raman_active": true, "kinetic_energy": "O 82%, Te 17%"}, {"frequency_cm-1": 258, "symmetry": "A1 (∥ c)", "relative_intensity": 96, "raman_active": true, "kinetic_energy": "O 85%"}, {"frequency_cm-1": 262, "symmetry": "B1 (∥ a)", "relative_intensity": 30, "raman_active": true, "kinetic_energy": "Zn 56%, O 29%, Te 15%"}, {"frequency_cm-1": 279, "symmetry": "A2", "relative_intensity": null, "raman_active": true, "kinetic_energy": "Te 64%, O 35%"}, {"frequency_cm-1": 302, "symmetry": "A2", "relative_intensity": null, "raman_active": true, "kinetic_energy": "O 81%, Te 19%"}, {"frequency_cm-1": 308, "symmetry": "A1 (∥ c)", "relative_intensity": 29, "raman_active": true, "kinetic_energy": "O 95%"}, {"frequency_cm-1": 317, "symmetry": "B2 (∥ b)", "relative_intensity": 2, "raman_active": true, "kinetic_energy": "O 93%"}, {"frequency_cm-1": 321, "symmetry": "B1 (∥ a)", "relative_intensity": 0, "raman_active": true, "kinetic_energy": "O 49%, Te 41%"}, {"frequency_cm-1": 360, "symmetry": "B1 (∥ a)", "relative_intensity": 4, "raman_active": true, "kinetic_energy": "O 76%, Te 20%"}, {"frequency_cm-1": 376, "symmetry": "A1 (∥ c)", "relative_intensity": 37, "raman_active": true, "kinetic_energy": "O 96%"}, {"frequency_cm-1": 403, "symmetry": "B2 (∥ b)", "relative_intensity": 24, "raman_active": true, "kinetic_energy": "O 96%"}, {"frequency_cm-1": 418, "symmetry": "A2", "relative_intensity": null, "raman_active": true, "kinetic_energy": "O 90%"}, {"frequency_cm-1": 476, "symmetry": "A2", "relative_intensity": null, "raman_active": true, "kinetic_energy": "O 100%"}, {"frequency_cm-1": 492, "symmetry": "A1 (∥ c)", "relative_intensity": 30, "raman_active": true, "kinetic_energy": "O 99%"}, {"frequency_cm-1": 509, "symmetry": "B1 (∥ a)", "relative_intensity": 38, "raman_active": true, "kinetic_energy": "O 81%, Te 18%", "motion": "stretches Te–O"}, {"frequency_cm-1": 527, "symmetry": "B2 (∥ b)", "relative_intensity": 5, "raman_active": true, "kinetic_energy": "O 98%"}, {"frequency_cm-1": 538, "symmetry": "A2", "relative_intensity": null, "raman_active": true, "kinetic_energy": "O 94%"}, {"frequency_cm-1": 600, "symmetry": "B1 (∥ a)", "relative_intensity": 25, "raman_active": true, "kinetic_energy": "O 93%", "motion": "stretches Te–O"}, {"frequency_cm-1": 617, "symmetry": "A1 (∥ c)", "relative_intensity": 54, "raman_active": true, "kinetic_energy": "O 97%", "motion": "stretches Te–O"}, {"frequency_cm-1": 623, "symmetry": "B2 (∥ b)", "relative_intensity": 100, "raman_active": true, "kinetic_energy": "O 92%", "motion": "stretches Te–O"}, {"frequency_cm-1": 656, "symmetry": "A2", "relative_intensity": null, "raman_active": true, "kinetic_energy": "O 99%", "motion": "stretches Te–O"}, {"frequency_cm-1": 722, "symmetry": "A1 (∥ c)", "relative_intensity": 0, "raman_active": true, "kinetic_energy": "O 100%", "motion": "stretches Te–O"}, {"frequency_cm-1": 732, "symmetry": "B2 (∥ b)", "relative_intensity": 3, "raman_active": true, "kinetic_energy": "O 90%", "motion": "stretches Te–O"}, {"frequency_cm-1": 739, "symmetry": "B1 (∥ a)", "relative_intensity": 45, "raman_active": true, "kinetic_energy": "O 87%", "motion": "stretches Te–O"}, {"frequency_cm-1": 748, "symmetry": "A2", "relative_intensity": null, "raman_active": true, "kinetic_energy": "O 100%", "motion": "stretches Te–O"}]}, "ground_state": {"method": "r²SCAN", "program": "dft", "energy_above_hull_meV_per_atom": 23, "magnetic_order": "none"}, "notes_on_the_results": {"notes": ["The second strongest line, at 258 cm⁻¹, is 96% as strong as the strongest, so a small error could make them change places.", "The Born charges, as means over directions and each element's atoms, are 2.57 for Zn, 5.37 for Te and −1.98 for O. A line's dipole needn't follow from the mean Born charges, since their principal values run from 3.99 to 6.38 for Te and from −3.47 to −1.26 for O.", "The remaining notes are on the crystal's structure and ground state.", "The crystal lies 23 meV per atom above another structure of this formula, one built by analogy with a form of CuTeO₄, in space group Pbcn."]}, "run_times": {"this_property": ["r²SCAN DFPT Γ-point phonons, permittivity and Born charges with their ground state (12 atoms, 160 k-points, further k-points of its own for the field's response): 75 s on 16 vCPUs (Intel Xeon)."]}}